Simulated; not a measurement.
{"material": "V₂Ga₅ on Ge(111)", "family": "metallic compounds on silicon and germanium", "design": {"semiconductor": "Ge", "face": "(111)", "contact": "V2Ga5"}, "name": "V₂Ga₅ on Ge(111)", "semiconductor": "Ge", "semiconductor_face": "(111)", "contact": "V2Ga5", "contact_structure": "relaxed from COD 9008112", "contact_space_group": "P4/mbm", "spin": "none, so any magnetic order is left out", "terminating_element": null, "segregated_element": null, "method": "Periodic cells of alternating semiconductor and contact, each with two interfaces and its own orientation of the contact, which takes the strain. The learned potential PET-MAD chose each cell's endings and arrangement. Our DFT code then relaxed all but the semiconductor's middle in r²SCAN (PAW, 480 eV). A barrier joins r²SCAN's Fermi level to the bulk's HSE06 band edges through the electrostatic potential in that middle, with spin–orbit coupling in the valence edge. It and the interface energy are means of the cell's two interfaces. The interface energy is against the bulk semiconductor and the strained contact, whose strain energy is the learned potential's, at the chemical potentials given, which are in the middle of any range that is left free, and against the pure element for any added atoms. That with no reservoir has each cell at the potentials that favour it least, of those that the two crystals allow. A relaxation has settled once its forces are under 0.12 eV/Å and the next step promises under 0.03 eV, or once they are under 0.35 eV/Å and two steps have gained under 0.03 eV.", "check_against_measurements": {"summary": "This method failed its comparison with measurements on such contacts. Against published barriers of 12 compound contacts on Si and Ge, half of them sputtered nitrides and most with one reading, it was 0.30 eV off (root mean square). The difference between two contacts was 0.36 eV off, which is worse than the 0.26 eV of predicting none, and had the right sign in only 7 of 18 pairs that differ by 0.2 eV or more. Three of the nitrides, including the worst miss, had an amorphous layer at the interface, which the calculation lacks, but it fails without them too. SiGe and interface energies are unchecked. So these values are this method's, and aren't known to be a real contact's.", "properties": {}}, "known_limit": "In the comparison with measurements, six of the seven contacts on Ge whose electron barriers were calculated under 0.35 eV measure 0.49 to 0.60 eV. So a low calculated electron barrier on Ge, or a high one for holes, is probably not a real contact's.", "notes": ["every interface is clean and at 0 K; the search lets the outer 3 to 4 Å of each crystal mix, which for a reactive metal can take up most or all of the contact, as that may be only 11 Å thick", "the search is short and can miss the lowest arrangement, and the barriers have no image lowering or band bending", "the k-mesh is shifted to leave out the zone's centre, so states at a band's very edge aren't sampled; a negative barrier means that the Fermi level lies in the band, and its size is rough", "VASP supplied the band edges' small steps from the k-mesh to the true extrema, and the spin–orbit shift"], "caution": "Some of these results are doubtful; see the notes after them.", "electron_barrier_eV": 0.73, "hole_barrier_eV": -0.07, "hse06_band_gap_eV": 0.65, "interface_energy_J_per_m2": 1.05, "interface_energy_with_no_reservoir_J_per_m2": 1.18, "values_are": "means over the cells", "cells_without_a_result": 0, "barrier_standard_error_eV": 0.14, "barrier_standard_error_is": "from the 0.14 eV by which such a contact's cells usually scatter", "chemical_potentials_against_the_elements_eV": {"Ge": 0.0, "V": -0.47, "Ga": -0.19}, "cells": [{"contact_face": "(100)", "contact_strains_percent": [3.2, -0.0], "area_angstrom2": 97.6, "formula": "Ga89Ge113V32", "electron_barrier_eV": 0.73, "hole_barrier_eV": -0.07, "interface_energy_J_per_m2": 1.05, "k_mesh": [4, 4, 1], "largest_force_eV_per_angstrom": 0.08, "relaxation_settled": true, "thickest_mixed_layer_angstrom": 1.9, "contact_atoms": 121, "contact_atoms_over_3.6_angstrom_from_the_semiconductors": 102, "structure_from_the_learned_potential": {"lattice_angstrom": [[-2.007, 10.427, 0.0], [-8.027, -6.951, 0.0], [-2.394, 0.738, 47.134]], "species": ["Ga", "Ga", "Ga", "Ga", "Ga", "Ga", "Ga", "Ga", "V", "V", "V", "V", "Ga", "Ga", "Ga", "Ga", "Ga", "Ga", "Ga", "Ga", "Ga", "Ga", "Ge", "Ge", "Ge", "Ge", "Ge", "Ge", "Ge", "Ge", "Ge", "Ge", "Ge", "Ge", "Ge", "Ge", "Ge", "Ge", "Ge", "Ge", "Ge", "Ge", "Ge", "Ge", "Ge", "Ge", "Ge", "Ge", "Ge", "Ge", "Ge", "Ge", "Ge", "Ge", "Ge", "Ge", "Ge", "Ge", "Ge", "Ge", "Ge", "Ge", "Ge", "Ge", "Ge", "Ge", "Ge", "Ge", "Ge", "Ge", "Ge", "Ge", "Ge", "Ge", "Ge", "Ge", "Ge", "Ge", "Ge", "Ge", "Ge", "Ge", "Ge", "Ge", "Ge", "Ge", "Ge", "Ge", "Ge", "Ge", "Ge", "Ge", "Ge", "Ge", "Ge", "Ge", "Ge", "Ge", "Ge", "Ge", "Ge", "Ge", "Ge", "Ge", "Ge", "Ge", "Ge", "Ge", "Ge", "Ge", "Ge", "Ge", "Ge", "Ge", "Ge", "Ge", "Ge", "Ge", "Ge", "Ge", "Ge", "Ge", "Ge", "Ge", "Ge", "Ge", "Ge", "Ge", "Ge", "Ge", "Ge", "Ga", "Ge", "Ge", "Ge", "Ge", "Ga", "Ga", "Ga", "Ga", "Ga", "Ga", "Ga", "Ga", "Ga", "Ga", "V", "V", "V", "Ga", "V", "Ga", "Ga", "Ga", "Ga", "Ga", "Ga", "Ga", "V", "V", "V", "V", "Ga", "Ga", "Ga", "Ga", "Ga", "Ga", "Ga", "Ga", "Ga", "Ga", "Ga", "Ga", "V", "V", "V", "V", "Ga", "Ga", "Ga", "Ga", "Ga", "Ga", "Ga", "Ga", "V", "V", "V", "V", "Ga", "Ga", "Ga", "Ga", "Ga", "Ga", "Ga", "Ga", "Ga", "Ga", "Ga", "Ga", "V", "V", "V", "V", "Ga", "Ga", "Ga", "Ga", "Ga", "Ga", "Ga", "Ga", "V", "V", "V", "V", "Ga", "Ga", "Ga", "Ga", "Ga", "Ga", "Ga", "Ga", "Ga", "Ga", "Ga", "Ga", "V", "V", "V", "V"], "cartesian_positions_angstrom": [[-4.216, 1.865, -17.186], [-8.209, -1.604, -17.213], [-2.193, 3.626, -17.076], [-6.264, 0.177, -16.885], [-7.254, 5.304, -16.588], [-3.197, 8.861, -16.54], [-5.11, 7.134, -16.527], [-9.28, 3.67, -16.489], [-7.768, -4.17, -16.532], [-1.789, 1.076, -16.345], [-3.795, -0.654, -16.314], [-5.742, -2.483, -16.315], [-5.498, 3.368, -15.305], [-1.422, 7.196, -15.296], [-3.743, 5.154, -15.294], [-7.675, 2.107, -14.936], [-7.656, -2.487, -14.627], [-3.701, 1.739, -14.443], [-4.62, -3.73, -14.37], [-0.726, 2.022, -14.287], [-2.258, -0.527, -14.264], [-5.274, -0.989, -14.255], [-1.802, 5.364, -13.856], [-8.012, 2.291, -12.289], [-6.068, 5.856, -12.077], [-3.941, 2.232, -11.969], [-5.96, -1.11, -11.905], [-8.094, -4.651, -11.922], [-1.988, -1.105, -11.908], [-1.997, 5.768, -11.551], [-6.017, 3.452, -11.325], [-9.951, 3.447, -11.146], [-6.056, -3.463, -11.115], [-4.07, 6.988, -11.108], [-7.971, 0.08, -11.093], [-3.984, -0.001, -10.945], [-2.027, 3.402, -10.922], [-6.022, 3.493, -8.764], [-9.983, 3.447, -8.654], [-6.043, -3.484, -8.632], [-4.046, 6.966, -8.628], [-7.984, 0.041, -8.619], [-3.996, 0.003, -8.521], [-2.016, 3.44, -8.503], [-8.004, 4.624, -7.808], [-4.043, 4.636, -7.803], [-2.002, 8.099, -7.797], [-6.0, 1.212, -7.787], [-8.027, -2.297, -7.789], [-4.042, -2.326, -7.773], [-1.957, 1.117, -7.761], [-8.027, -2.317, -5.325], [-2.007, 8.11, -5.325], [-6.02, 1.158, -5.325], [-8.027, 4.634, -5.325], [-2.007, 1.158, -5.325], [-4.013, 4.634, -5.325], [-4.013, -2.317, -5.325], [-6.02, -1.158, -4.506], [-8.027, 2.317, -4.506], [-4.013, 2.317, -4.506], [-6.02, 5.793, -4.506], [-8.027, -4.634, -4.506], [-2.007, 5.793, -4.506], [-2.007, -1.158, -4.506], [-6.02, -1.158, -2.048], [-8.027, 2.317, -2.048], [-4.013, 2.317, -2.048], [-6.02, 5.793, -2.048], [-8.027, -4.634, -2.048], [-2.007, 5.793, -2.048], [-2.007, -1.158, -2.048], [-4.013, 0.0, -1.229], [-6.02, 3.476, -1.229], [-2.007, 3.476, -1.229], [-4.013, 6.951, -1.229], [-6.02, -3.476, -1.229], [-8.027, 0.0, -1.229], [-2.007, 10.427, -1.229], [-4.013, 0.0, 1.229], [-6.02, 3.476, 1.229], [-2.007, 3.476, 1.229], [-4.013, 6.951, 1.229], [-6.02, -3.476, 1.229], [-8.027, 0.0, 1.229], [0.0, 0.0, 1.229], [-2.007, 1.158, 2.048], [-4.013, 4.634, 2.048], [-8.027, -2.317, 2.048], [-2.007, 8.11, 2.048], [-4.013, -2.317, 2.048], [-6.02, 1.158, 2.048], [-8.027, 4.634, 2.048], [-2.007, 1.158, 4.506], [-4.013, 4.634, 4.506], [-8.027, -2.317, 4.506], [-2.007, 8.11, 4.506], [-4.013, -2.317, 4.506], [-6.02, 1.158, 4.506], [-8.027, 4.634, 4.506], [-8.027, -4.634, 5.325], [-2.007, 5.793, 5.325], [-6.02, -1.158, 5.325], [-8.027, 2.317, 5.325], [-2.007, -1.158, 5.325], [-4.013, 2.317, 5.325], [-6.02, 5.793, 5.325], [-8.089, 2.356, 7.765], [-5.989, 5.798, 7.769], [-2.005, 5.782, 7.789], [-4.032, 2.267, 7.788], [-5.984, -1.154, 7.796], [-8.035, -4.629, 7.798], [-2.017, -1.149, 7.813], [-8.007, 0.033, 8.508], [-6.045, 3.466, 8.514], [-5.989, -3.489, 8.606], [-2.047, 3.443, 8.618], [-3.997, 6.957, 8.638], [-0.052, 0.034, 8.696], [-4.003, -0.014, 8.761], [-8.035, 0.078, 10.921], [-6.067, 3.464, 10.937], [-5.971, -3.51, 11.079], [-2.067, 3.424, 11.092], [-3.969, 6.948, 11.112], [-0.093, -0.009, 11.201], [-4.011, 0.029, 11.322], [-8.024, -2.279, 11.527], [-4.1, 4.601, 11.859], [-8.061, 4.592, 11.878], [-1.957, 8.084, 11.948], [-6.101, 1.225, 11.941], [-3.974, -2.386, 12.024], [-2.017, 1.214, 12.269], [-8.198, -1.827, 13.829], [-4.707, 4.58, 14.222], [-7.659, 4.13, 14.235], [-9.226, 1.581, 14.274], [-5.454, 7.293, 14.351], [-6.364, 1.74, 14.413], [-2.344, 6.141, 14.513], [-2.314, 1.439, 14.897], [-6.221, -1.619, 15.236], [-8.564, -3.651, 15.269], [-4.491, 0.192, 15.285], [-4.222, 6.049, 16.282], [-6.172, 4.222, 16.288], [-8.167, 2.483, 16.344], [-0.683, -0.106, 16.461], [-2.198, 7.735, 16.516], [-4.876, -3.565, 16.506], [-6.777, -5.299, 16.507], [-2.712, -1.737, 16.534], [-3.709, 3.387, 16.852], [-7.775, -0.068, 17.038], [-1.76, 5.166, 17.142], [-5.755, 1.7, 17.166], [-5.269, -0.952, 17.588], [-7.266, -2.713, 17.573], [-1.27, 2.458, 17.468], [-3.229, 0.75, 17.496], [-3.449, 7.091, 18.627], [-5.436, 5.369, 18.558], [-7.421, 3.646, 18.575], [-9.42, 1.904, 18.633], [-3.178, -1.326, 19.138], [-5.169, -3.08, 19.114], [-7.197, -4.821, 19.112], [-1.16, 0.382, 19.092], [-4.912, 0.69, 19.645], [-6.923, -1.063, 19.65], [-0.912, 4.148, 19.632], [-2.91, 2.413, 19.609], [-5.11, 6.984, 20.726], [-7.11, 5.248, 20.717], [-9.119, 3.521, 20.729], [-3.113, 8.742, 20.758], [-2.543, 6.06, 20.962], [-4.548, 4.319, 20.932], [-6.556, 2.584, 20.955], [-8.56, 0.845, 20.97], [-3.545, -0.887, 21.746], [-5.553, -2.625, 21.722], [-7.556, -4.362, 21.719], [-1.543, 0.861, 21.7], [-6.121, 0.043, 21.954], [-8.129, -1.693, 21.947], [-2.112, 3.521, 21.927], [-4.116, 1.789, 21.935], [-3.908, 7.634, 23.023], [-5.913, 5.894, 23.009], [-7.917, 4.157, 23.009], [-1.897, 9.372, 23.023], [-6.185, 2.154, 23.55], [-8.191, 0.413, 23.561], [-2.172, 5.63, 23.55], [-4.179, 3.895, 23.539], [-4.455, 0.154, 24.1], [-6.458, -1.584, 24.1], [-8.465, -3.324, 24.086], [-2.45, 1.89, 24.086], [-4.246, 5.994, 25.157], [-6.252, 4.257, 25.15], [-8.258, 2.512, 25.168], [-2.236, 7.732, 25.176], [-2.803, -1.75, 25.385], [-4.804, -3.488, 25.386], [-6.813, -5.225, 25.355], [-0.788, -0.022, 25.405], [-5.809, 1.721, 26.149], [-7.817, -0.014, 26.169], [-1.797, 5.198, 26.141], [-3.806, 3.46, 26.135], [-5.263, -0.947, 26.389], [-7.262, -2.684, 26.379], [-1.235, 2.51, 26.348], [-3.256, 0.78, 26.38], [-3.436, 7.114, 27.467], [-5.452, 5.371, 27.454], [-7.46, 3.618, 27.456], [-9.465, 1.9, 27.488], [-3.17, -1.305, 27.996], [-5.199, -3.045, 27.996], [-7.188, -4.8, 27.962], [-1.181, 0.444, 28.016], [-4.942, 0.671, 28.536], [-6.926, -1.055, 28.546], [-0.894, 4.176, 28.476], [-2.944, 2.403, 28.476], [-5.116, 7.012, 29.535], [-7.108, 5.247, 29.523], [-9.148, 3.544, 29.606], [-3.078, 8.784, 29.637]]}, "structure_relaxed_in_r2scan": {"lattice_angstrom": [[-2.007, 10.427, 0.0], [-8.027, -6.951, 0.0], [-2.36, 0.769, 47.075]], "species": ["Ga", "Ga", "Ga", "Ga", "Ga", "Ga", "Ga", "Ga", "V", "V", "V", "V", "Ga", "Ga", "Ga", "Ga", "Ga", "Ga", "Ga", "Ga", "Ga", "Ga", "Ge", "Ge", "Ge", "Ge", "Ge", "Ge", "Ge", "Ge", "Ge", "Ge", "Ge", "Ge", "Ge", "Ge", "Ge", "Ge", "Ge", "Ge", "Ge", "Ge", "Ge", "Ge", "Ge", "Ge", "Ge", "Ge", "Ge", "Ge", "Ge", "Ge", "Ge", "Ge", "Ge", "Ge", "Ge", "Ge", "Ge", "Ge", "Ge", "Ge", "Ge", "Ge", "Ge", "Ge", "Ge", "Ge", "Ge", "Ge", "Ge", "Ge", "Ge", "Ge", "Ge", "Ge", "Ge", "Ge", "Ge", "Ge", "Ge", "Ge", "Ge", "Ge", "Ge", "Ge", "Ge", "Ge", "Ge", "Ge", "Ge", "Ge", "Ge", "Ge", "Ge", "Ge", "Ge", "Ge", "Ge", "Ge", "Ge", "Ge", "Ge", "Ge", "Ge", "Ge", "Ge", "Ge", "Ge", "Ge", "Ge", "Ge", "Ge", "Ge", "Ge", "Ge", "Ge", "Ge", "Ge", "Ge", "Ge", "Ge", "Ge", "Ge", "Ge", "Ge", "Ge", "Ge", "Ge", "Ge", "Ge", "Ga", "Ge", "Ge", "Ge", "Ge", "Ga", "Ga", "Ga", "Ga", "Ga", "Ga", "Ga", "Ga", "Ga", "Ga", "V", "V", "V", "Ga", "V", "Ga", "Ga", "Ga", "Ga", "Ga", "Ga", "Ga", "V", "V", "V", "V", "Ga", "Ga", "Ga", "Ga", "Ga", "Ga", "Ga", "Ga", "Ga", "Ga", "Ga", "Ga", "V", "V", "V", "V", "Ga", "Ga", "Ga", "Ga", "Ga", "Ga", "Ga", "Ga", "V", "V", "V", "V", "Ga", "Ga", "Ga", "Ga", "Ga", "Ga", "Ga", "Ga", "Ga", "Ga", "Ga", "Ga", "V", "V", "V", "V", "Ga", "Ga", "Ga", "Ga", "Ga", "Ga", "Ga", "Ga", "V", "V", "V", "V", "Ga", "Ga", "Ga", "Ga", "Ga", "Ga", "Ga", "Ga", "Ga", "Ga", "Ga", "Ga", "V", "V", "V", "V"], "cartesian_positions_angstrom": [[-4.238, 1.825, -17.162], [-8.24, -1.617, -17.207], [-2.254, 3.632, -17.017], [-6.283, 0.134, -16.879], [-7.294, 5.312, -16.521], [-3.242, 8.863, -16.534], [-5.153, 7.121, -16.576], [-9.331, 3.678, -16.501], [-7.82, -4.189, -16.494], [-1.828, 1.086, -16.298], [-3.822, -0.682, -16.271], [-5.798, -2.498, -16.295], [-5.459, 3.295, -15.3], [-1.476, 7.137, -15.282], [-3.931, 5.321, -15.207], [-7.715, 2.076, -14.945], [-7.719, -2.469, -14.622], [-3.656, 1.717, -14.385], [-4.311, -3.693, -14.352], [-0.804, 2.076, -14.226], [-2.35, -0.63, -14.223], [-5.376, -1.083, -14.223], [-1.904, 5.319, -13.835], [-8.017, 2.31, -12.255], [-6.065, 5.889, -12.006], [-3.936, 2.244, -11.94], [-5.954, -1.106, -11.848], [-8.102, -4.621, -11.88], [-1.993, -1.114, -11.867], [-2.004, 5.774, -11.525], [-6.009, 3.468, -11.323], [-9.965, 3.464, -11.142], [-6.058, -3.45, -11.079], [-4.064, 6.993, -11.051], [-7.973, 0.083, -11.1], [-3.975, 0.012, -10.918], [-2.03, 3.412, -10.887], [-6.021, 3.494, -8.755], [-9.981, 3.455, -8.648], [-6.051, -3.479, -8.614], [-4.041, 6.971, -8.592], [-7.995, 0.047, -8.62], [-4.0, 0.004, -8.505], [-2.018, 3.445, -8.481], [-8.002, 4.628, -7.807], [-4.042, 4.636, -7.798], [-2.001, 8.107, -7.794], [-6.006, 1.208, -7.787], [-8.027, -2.292, -7.787], [-4.041, -2.326, -7.765], [-1.96, 1.119, -7.757], [-8.027, -2.317, -5.325], [-2.007, 8.11, -5.325], [-6.02, 1.158, -5.325], [-8.027, 4.634, -5.325], [-2.007, 1.158, -5.325], [-4.013, 4.634, -5.325], [-4.013, -2.317, -5.325], [-6.02, -1.158, -4.506], [-8.027, 2.317, -4.506], [-4.013, 2.317, -4.506], [-6.02, 5.793, -4.506], [-8.027, -4.634, -4.506], [-2.007, 5.793, -4.506], [-2.007, -1.158, -4.506], [-6.02, -1.158, -2.048], [-8.027, 2.317, -2.048], [-4.013, 2.317, -2.048], [-6.02, 5.793, -2.048], [-8.027, -4.634, -2.048], [-2.007, 5.793, -2.048], [-2.007, -1.158, -2.048], [-4.013, 0.0, -1.229], [-6.02, 3.476, -1.229], [-2.007, 3.476, -1.229], [-4.013, 6.951, -1.229], [-6.02, -3.476, -1.229], [-8.027, 0.0, -1.229], [-2.007, 10.427, -1.229], [-4.013, 0.0, 1.229], [-6.02, 3.476, 1.229], [-2.007, 3.476, 1.229], [-4.013, 6.951, 1.229], [-6.02, -3.476, 1.229], [-8.027, 0.0, 1.229], [0.0, 0.0, 1.229], [-2.007, 1.158, 2.048], [-4.013, 4.634, 2.048], [-8.027, -2.317, 2.048], [-2.007, 8.11, 2.048], [-4.013, -2.317, 2.048], [-6.02, 1.158, 2.048], [-8.027, 4.634, 2.048], [-2.007, 1.158, 4.506], [-4.013, 4.634, 4.506], [-8.027, -2.317, 4.506], [-2.007, 8.11, 4.506], [-4.013, -2.317, 4.506], [-6.02, 1.158, 4.506], [-8.027, 4.634, 4.506], [-8.027, -4.634, 5.325], [-2.007, 5.793, 5.325], [-6.02, -1.158, 5.325], [-8.027, 2.317, 5.325], [-2.007, -1.158, 5.325], [-4.013, 2.317, 5.325], [-6.02, 5.793, 5.325], [-8.084, 2.356, 7.761], [-5.991, 5.801, 7.762], [-2.007, 5.777, 7.792], [-4.028, 2.27, 7.789], [-5.988, -1.158, 7.797], [-8.033, -4.635, 7.798], [-2.021, -1.153, 7.814], [-8.01, 0.033, 8.493], [-6.041, 3.47, 8.504], [-5.992, -3.492, 8.589], [-2.039, 3.438, 8.618], [-3.997, 6.956, 8.632], [-0.054, 0.027, 8.689], [-4.008, -0.015, 8.756], [-8.032, 0.062, 10.897], [-6.07, 3.444, 10.918], [-5.968, -3.519, 11.05], [-2.068, 3.419, 11.099], [-3.97, 6.929, 11.096], [-0.07, -0.023, 11.198], [-4.008, 0.02, 11.329], [-8.021, -2.293, 11.499], [-4.107, 4.587, 11.818], [-8.046, 4.596, 11.856], [-1.954, 8.058, 11.919], [-6.105, 1.211, 11.915], [-3.98, -2.402, 11.991], [-2.002, 1.2, 12.243], [-8.107, -1.808, 13.807], [-4.6, 4.599, 14.207], [-7.606, 4.176, 14.206], [-9.161, 1.498, 14.231], [-5.646, 7.19, 14.338], [-6.356, 1.796, 14.361], [-2.276, 6.092, 14.544], [-2.277, 1.454, 14.921], [-6.099, -1.761, 15.202], [-8.532, -3.598, 15.278], [-4.546, 0.266, 15.298], [-4.186, 6.04, 16.273], [-6.173, 4.239, 16.266], [-8.165, 2.456, 16.327], [-0.66, -0.129, 16.483], [-2.177, 7.74, 16.502], [-4.841, -3.567, 16.563], [-6.746, -5.323, 16.541], [-2.701, -1.77, 16.518], [-3.707, 3.408, 16.853], [-7.746, -0.09, 16.995], [-1.755, 5.164, 17.167], [-5.757, 1.73, 17.162], [-5.261, -0.928, 17.567], [-7.272, -2.689, 17.574], [-1.237, 2.477, 17.45], [-3.222, 0.768, 17.46], [-3.424, 7.069, 18.62], [-5.44, 5.39, 18.531], [-7.414, 3.637, 18.557], [-9.396, 1.889, 18.63], [-3.16, -1.314, 19.131], [-5.158, -3.059, 19.119], [-7.188, -4.805, 19.13], [-1.137, 0.371, 19.08], [-4.897, 0.695, 19.629], [-6.908, -1.069, 19.643], [-0.903, 4.146, 19.627], [-2.869, 2.381, 19.611], [-5.078, 6.981, 20.696], [-7.072, 5.235, 20.682], [-9.083, 3.503, 20.693], [-3.09, 8.735, 20.731], [-2.54, 6.075, 20.968], [-4.551, 4.339, 20.96], [-6.549, 2.597, 20.958], [-8.565, 0.858, 20.984], [-3.535, -0.896, 21.756], [-5.546, -2.634, 21.747], [-7.543, -4.372, 21.744], [-1.528, 0.847, 21.706], [-6.124, 0.069, 21.906], [-8.132, -1.666, 21.907], [-2.112, 3.537, 21.89], [-4.106, 1.81, 21.898], [-3.911, 7.651, 23.008], [-5.917, 5.913, 22.994], [-7.922, 4.178, 22.997], [-1.9, 9.391, 23.01], [-6.179, 2.155, 23.535], [-8.184, 0.413, 23.544], [-2.166, 5.63, 23.536], [-4.174, 3.897, 23.528], [-4.438, 0.135, 24.073], [-6.442, -1.599, 24.074], [-8.447, -3.34, 24.062], [-2.434, 1.872, 24.062], [-4.229, 5.98, 25.158], [-6.239, 4.244, 25.157], [-8.251, 2.502, 25.17], [-2.223, 7.727, 25.175], [-2.812, -1.745, 25.332], [-4.812, -3.48, 25.316], [-6.824, -5.219, 25.312], [-0.803, -0.012, 25.363], [-5.813, 1.716, 26.114], [-7.81, -0.024, 26.112], [-1.795, 5.192, 26.105], [-3.798, 3.456, 26.091], [-5.285, -0.92, 26.389], [-7.283, -2.665, 26.376], [-1.245, 2.535, 26.344], [-3.281, 0.815, 26.382], [-3.432, 7.12, 27.437], [-5.448, 5.377, 27.42], [-7.462, 3.616, 27.436], [-9.492, 1.933, 27.455], [-3.166, -1.307, 27.949], [-5.192, -3.058, 27.942], [-7.193, -4.798, 27.937], [-1.188, 0.465, 27.982], [-4.934, 0.675, 28.523], [-6.916, -1.069, 28.533], [-0.908, 4.196, 28.45], [-2.962, 2.427, 28.45], [-5.093, 6.996, 29.486], [-7.091, 5.235, 29.481], [-9.137, 3.545, 29.603], [-3.088, 8.787, 29.622]]}}], "notes_on_the_results": {"notes": ["at hole barriers under 0.02 eV the Fermi level is inside r²SCAN's own valence band, whose holes may hold the barrier up", "in its cell the two crystals have mixed, so the interface isn't abrupt: the barrier there is that of the mixed layer found, and not of the contact's own crystal and face, and the interface energy includes the heat of that reaction, as far as this thin cell and short search let it go", "the search could add or remove atoms at the chemical potentials given, as if from a reservoir, and the interface energy includes what that gained; had the two crystals been their only source, with pure elements left over, the same cells would give 1.18 J/m², or less if those elements reacted in turn"]}, "run_times": ["structure search with the learned potential PET-MAD (234 atoms): 1,507 s on 16 vCPUs (AMD EPYC).", "r²SCAN relaxation in our DFT code (234 atoms): 457 s on 60 vCPUs (AMD EPYC).", "r²SCAN single point in our DFT code (234 atoms): 1,544 s on 60 vCPUs (AMD EPYC)."]}